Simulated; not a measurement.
{"formula": "Ba3Fe2TiO9", "space_group": "P6_3mc", "property": "phonon spectrum", "method": {"name": "harmonic phonons by finite displacements in r²SCAN+U", "program": "The DFT code for the forces and phonopy 4.13 for the interpolation, with our own scripts for the force constants and sums", "known_error": "In our tests of r²SCAN on magnetic insulators, mostly with a U, the highest optical frequency at Γ, without any longitudinal shift, was typically 1% from the measured one and at worst 35% (17 crystals), and the entropy, which lacks the spins' part, up to 22% too low (4)."}, "notes": ["The force constants are from frozen waves at 4 distinct wavevectors, on a superlattice that is at least 11 Å across.", "The LO–TO splitting is from Born charges and ε∞ found by perturbation theory with PBEsol+U, on the crystal as relaxed in PBEsol+U, with a U of 3.5 eV on Fe, so the longitudinal modes and the highest frequency are less sure than the rest.", "The sums over the modes are given whether or not the crystal survives to each temperature, and leave out anharmonicity, thermal expansion and the spins' part.", "An instability between the calculated wavevectors could be missed, as could a weak one to a uniform strain.", "The Debye temperature is that of a Debye spectrum with the same mean frequency, and can lie far from the usual one, which rests on the sound waves.", "The dispersion's lines are in the reciprocal axes of the conventional cell, and run from Γ up to the wave that doubles the primitive cell. A point with * is interpolated, which is least sure for the lowest branches, and can make a real mode imaginary. At ζ = 0 the longitudinal modes have their shift for that direction.", "The remaining notes are on the crystal's structure and ground state.", "In our tests on oxides, the gap in r²SCAN with a U missed measured ones by 0.5 eV on average, and was about as often too wide as too narrow.", "r²SCAN+U can choose the wrong magnetic order, or give one to a crystal that really has none."], "structure": {"cell": {"a": 5.699, "c": 13.914}, "sites": [["Ba", "2a", 0, 0, 0], ["Ba", "2b", "1/3", "2/3", 0.1519], ["Ba", "2b", "1/3", "2/3", 0.8338], ["Fe", "2a", 0, 0, 0.247], ["Fe", "2b", "1/3", "2/3", 0.5906], ["Ti", "2b", "1/3", "2/3", 0.3972], ["O", "6c", 0.1672, 0.8328, 0.3314], ["O", "6c", 0.1723, 0.8277, 0.6662], ["O", "6c", 0.48, 0.52, 0.5038]], "relaxed_in": "r²SCAN+U (U = 2.5 eV on Fe and 1.4 eV on Ti)", "starting_structure": "a calculated one from the Materials Project"}, "values": {"has_imaginary_modes": false, "highest_frequency_cm-1": 768, "optical_frequencies_at_gamma_cm-1": [66, 66, 72, 72, 93, 101, 104, 104, 104, 113, 117, 117, 122, 126, 126, 145, 158, 158, 160, 160, 160, 160, 163, 172, 172, 187, 194, 194, 199, 207, 210, 210, 210, 215, 215, 231, 232, 232, 233, 268, 274, 275, 275, 301, 301, 316, 316, 318, 318, 335, 350, 350, 351, 358, 358, 370, 370, 379, 379, 380, 403, 415, 415, 421, 421, 433, 433, 435, 435, 437, 443, 473, 484, 484, 487, 487, 528, 528, 533, 533, 539, 543, 578, 605, 609, 729, 767], "frequencies_at_zone_boundary_cm-1": {"A": [37, 37, 37, 37, 73, 73, 92, 92, 92, 92, 100, 100, 115, 115, 123, 123, 123, 123, 158, 158, 158, 158, 160, 160, 167, 167, 167, 167, 172, 172, 198, 198, 198, 198, 223, 223, 225, 225, 225, 225, 265, 265, 271, 271, 290, 290, 290, 290, 319, 319, 319, 319, 349, 349, 349, 349, 367, 367, 377, 377, 377, 377, 410, 410, 419, 419, 419, 419, 433, 433, 433, 433, 446, 446, 485, 485, 485, 485, 530, 530, 530, 530, 538, 538, 576, 576, 609, 609, 766, 766], "M": [77, 80, 92, 95, 96, 96, 99, 99, 100, 102, 105, 106, 108, 110, 111, 119, 121, 140, 152, 158, 162, 166, 170, 174, 174, 177, 195, 206, 207, 210, 213, 218, 220, 232, 236, 236, 237, 255, 256, 265, 266, 282, 282, 292, 293, 295, 300, 305, 310, 314, 316, 319, 321, 323, 330, 344, 358, 374, 376, 377, 381, 384, 394, 400, 413, 422, 429, 429, 431, 433, 439, 443, 459, 467, 473, 475, 480, 482, 517, 523, 526, 528, 533, 553, 567, 568, 650, 665, 704, 711], "L": [80, 80, 94, 94, 96, 96, 99, 99, 100, 100, 105, 105, 109, 109, 114, 114, 127, 127, 158, 158, 166, 166, 175, 175, 179, 179, 199, 199, 210, 210, 215, 215, 221, 221, 232, 232, 238, 238, 264, 264, 284, 284, 286, 286, 294, 294, 304, 304, 304, 304, 317, 317, 331, 331, 338, 338, 353, 353, 377, 377, 389, 389, 410, 410, 418, 418, 418, 418, 431, 431, 442, 442, 460, 460, 475, 475, 481, 481, 521, 521, 530, 530, 541, 541, 568, 568, 658, 658, 708, 708]}, "dispersion_cm-1": {"(ζ, 0, 0)": {"ζ = 0": [0, 0, 0, 66, 66, 72, 72, 93, 101, 104, 105, 105, 113, 117, 117, 122, 126, 126, 145, 158, 160, 160, 160, 160, 163, 167, 172, 172, 187, 194, 194, 199, 207, 210, 210, 215, 215, 231, 231, 231, 233, 268, 268, 274, 275, 301, 301, 309, 316, 316, 318, 335, 339, 350, 350, 351, 358, 359, 370, 370, 379, 379, 380, 403, 415, 416, 421, 421, 433, 435, 435, 437, 438, 443, 473, 484, 487, 487, 491, 528, 528, 533, 539, 543, 578, 605, 609, 631, 729, 767], "ζ = 1/4*": [49, 57, 82, 82, 85, 88, 95, 96, 98, 104, 106, 113, 114, 115, 118, 119, 120, 122, 147, 157, 161, 162, 169, 172, 172, 186, 188, 192, 192, 195, 200, 204, 210, 213, 220, 230, 232, 236, 242, 250, 251, 272, 284, 284, 290, 291, 302, 302, 311, 317, 320, 321, 327, 335, 340, 358, 361, 362, 368, 375, 378, 381, 389, 398, 413, 422, 424, 427, 432, 433, 436, 438, 449, 458, 466, 482, 484, 490, 506, 525, 527, 534, 535, 536, 588, 589, 620, 647, 719, 735], "ζ = 1/2": [77, 80, 92, 95, 96, 96, 99, 99, 100, 102, 105, 106, 108, 110, 111, 119, 121, 140, 152, 158, 162, 166, 170, 174, 174, 177, 195, 206, 207, 210, 213, 218, 220, 232, 236, 236, 237, 255, 256, 265, 266, 282, 282, 292, 293, 295, 300, 305, 310, 314, 316, 319, 321, 323, 330, 344, 358, 374, 376, 377, 381, 384, 394, 400, 413, 422, 429, 429, 431, 433, 439, 443, 459, 467, 473, 475, 480, 482, 517, 523, 526, 528, 533, 553, 567, 568, 650, 665, 704, 711]}, "(ζ, ζ, 0)": {"ζ = 0": [0, 0, 0, 66, 66, 72, 72, 93, 101, 104, 105, 105, 113, 117, 117, 122, 126, 126, 145, 158, 160, 160, 160, 160, 163, 167, 172, 172, 187, 194, 194, 199, 207, 210, 210, 215, 215, 231, 231, 231, 233, 268, 268, 274, 275, 301, 301, 309, 316, 316, 318, 335, 339, 350, 350, 351, 358, 359, 370, 370, 379, 379, 380, 403, 415, 416, 421, 421, 433, 435, 435, 437, 438, 443, 473, 484, 487, 487, 491, 528, 528, 533, 539, 543, 578, 605, 609, 631, 729, 767], "ζ = 1/3*": [80, 80, 93, 93, 94, 95, 95, 99, 99, 104, 107, 107, 112, 113, 116, 116, 125, 125, 157, 157, 163, 167, 190, 190, 198, 199, 199, 208, 208, 213, 213, 215, 221, 228, 228, 239, 250, 250, 257, 269, 269, 283, 286, 287, 287, 299, 302, 302, 309, 309, 310, 313, 315, 315, 351, 352, 352, 357, 375, 375, 391, 391, 405, 408, 417, 417, 429, 429, 438, 440, 440, 441, 448, 448, 463, 471, 483, 508, 512, 512, 524, 524, 554, 554, 566, 566, 665, 669, 696, 696], "ζ = 1/2": [77, 80, 92, 95, 96, 96, 99, 99, 100, 102, 105, 106, 108, 110, 111, 119, 121, 140, 152, 158, 162, 166, 170, 174, 174, 177, 195, 206, 207, 210, 213, 218, 220, 232, 236, 236, 237, 255, 256, 265, 266, 282, 282, 292, 293, 295, 300, 305, 310, 314, 316, 319, 321, 323, 330, 344, 358, 374, 376, 377, 381, 384, 394, 400, 413, 422, 429, 429, 431, 433, 439, 443, 459, 467, 473, 475, 480, 482, 517, 523, 526, 528, 533, 553, 567, 568, 650, 665, 704, 711]}, "(0, 0, ζ)": {"ζ = 0": [0, 0, 0, 66, 66, 72, 72, 93, 102, 104, 105, 105, 113, 117, 117, 122, 126, 126, 151, 158, 158, 160, 160, 160, 160, 163, 172, 172, 187, 194, 194, 199, 207, 210, 210, 210, 215, 215, 231, 231, 233, 268, 274, 275, 275, 296, 301, 301, 316, 316, 318, 318, 350, 350, 351, 358, 358, 370, 370, 379, 379, 380, 403, 415, 415, 415, 421, 421, 433, 433, 435, 435, 443, 446, 484, 484, 487, 487, 528, 528, 533, 533, 535, 539, 572, 578, 609, 610, 759, 767], "ζ = 1/4*": [19, 19, 39, 54, 54, 82, 82, 91, 101, 101, 101, 102, 113, 119, 119, 119, 125, 125, 153, 157, 157, 159, 159, 163, 163, 165, 171, 171, 177, 181, 193, 193, 206, 206, 213, 219, 219, 230, 230, 230, 237, 269, 273, 280, 280, 286, 298, 298, 317, 317, 319, 319, 349, 349, 354, 354, 357, 373, 373, 376, 379, 379, 406, 414, 416, 416, 420, 420, 433, 433, 434, 434, 444, 447, 484, 484, 487, 487, 528, 528, 532, 532, 536, 539, 573, 577, 609, 609, 762, 768], "ζ = 1/2": [37, 37, 37, 37, 73, 73, 92, 92, 92, 92, 100, 100, 115, 115, 123, 123, 123, 123, 158, 158, 158, 158, 160, 160, 167, 167, 167, 167, 172, 172, 198, 198, 198, 198, 223, 223, 225, 225, 225, 225, 265, 265, 271, 271, 290, 290, 290, 290, 319, 319, 319, 319, 349, 349, 349, 349, 367, 367, 377, 377, 377, 377, 410, 410, 419, 419, 419, 419, 433, 433, 433, 433, 446, 446, 485, 485, 485, 485, 530, 530, 530, 530, 538, 538, 576, 576, 609, 609, 766, 766]}}, "density_of_states": {"bin_width_cm-1": 40, "percent_of_modes": [0, 2, 15, 5, 9, 10, 5, 10, 6, 6, 9, 5, 4, 5, 2, 1, 1, 1, 1, 0]}, "mean_frequency_cm-1": 305, "mean_frequency_by_element_cm-1": {"Ba": 111, "Fe": 271, "Ti": 324, "O": 376}, "debye_temperature_of_the_mean_frequency_K": 586, "widest_gap_cm-1": 27, "branch_groups": [{"branches": 84, "range_cm-1": [0, 556], "kinetic_energy_percent": {"O": 58, "Ba": 21, "Fe": 14}}, {"branches": 4, "range_cm-1": [563, 669], "kinetic_energy_percent": {"O": 88}}, {"branches": 2, "range_cm-1": [696, 768], "kinetic_energy_percent": {"O": 95}}], "zero_point_energy_meV_per_atom": 56.8, "vibrational_free_energy_meV_per_atom": {"50 K": 57, "100 K": 55, "200 K": 44, "298 K": 26, "600 K": -70, "1000 K": -253}, "vibrational_entropy_J_per_K_mol_atoms": {"50 K": 1.4, "100 K": 5.6, "200 K": 14.5, "298 K": 22.0, "600 K": 37.6, "1000 K": 49.9}, "isochoric_heat_capacity_J_per_K_mol_atoms": {"50 K": 3.4, "100 K": 9.1, "200 K": 16.8, "298 K": 20.4, "600 K": 23.6, "1000 K": 24.4}, "isochoric_specific_heat_at_298_K_J_per_g_K": 0.427, "mean_on_site_force_constant_N_per_m": {"Ba": 115, "Fe": 295, "Ti": 354, "O": 152}, "rms_displacement_along_one_axis_at_298_K_Å": {"Ba": 0.075, "Fe": 0.064, "Ti": 0.061, "O": 0.081}, "rms_displacement_along_one_axis_at_0_K_Å": {"Ba": 0.035, "Fe": 0.038, "Ti": 0.037, "O": 0.058}, "rms_displacement_by_axis_at_298_K_Å": {"Ba": {"c": 0.079, "perpendicular to c": 0.073}, "Fe": {"c": 0.062, "perpendicular to c": 0.064}, "Ti": {"c": 0.059, "perpendicular to c": 0.062}, "O": {"c": 0.081, "perpendicular to c": 0.081}}}, "ground_state": {"method": "r²SCAN+U", "program": "dft", "energy_above_hull_meV_per_atom": 10, "magnetic_order": "antiferromagnetic"}, "notes_on_the_results": {"notes": ["The optical frequencies at Γ are without the shift of the longitudinal modes, which takes none above the highest.", "The zone's boundary is listed only where a wave doubles the cell. The softest mode there has 60% of its kinetic energy on Ba, 18% on O and 16% on Fe, and moves the atoms mostly perpendicular to c.", "The forces are those of its calculated antiferromagnetic order at 0 K."]}, "run_times": {"this_property": ["r²SCAN+U single point, 91 runs (spin-polarised): from 53 s (30 atoms, 256 k-points) to 7.0 min (60 atoms, 128 k-points) on 16 vCPUs (AMD EPYC), summing to 7.5 h.", "PBEsol+U single point (30 atoms, 32 k-points, spin-polarised): 31 s on 4 vCPUs (AMD EPYC).", "PBEsol+U single point (30 atoms, 147 k-points, spin-polarised): 28 s on 16 vCPUs (AMD EPYC).", "PBEsol+U relaxation (30 atoms, 75 k-points, spin-polarised, 7 steps): 44 s on 16 vCPUs (AMD EPYC).", "PBEsol+U single point with band energies, 2 runs (30 atoms, 147 k-points, spin-polarised): 31 s (bands at 18 k-points) and 47 s (bands at 59 k-points) on 16 vCPUs (AMD EPYC).", "PBEsol+U DFPT permittivity and Born charges with their ground state (30 atoms, 108 k-points, further k-points of its own for the field's response, spin-polarised): 2.9 min on 16 vCPUs (AMD EPYC).", "phonopy, phonon spectrum and thermal properties from given force constants (30 atoms): 6 s on 4 vCPUs (AMD EPYC).", "phonopy, phonon density of states from given force constants (30 atoms): 3 s on 4 vCPUs (AMD EPYC).", "phonopy, phonon dispersion from given force constants (30 atoms): 2 s on 4 vCPUs (AMD EPYC).", "Together these used 121 vCPU-hours."]}}